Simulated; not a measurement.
{"formula": "CoSb3", "space_group": "Im-3", "property": "the elastic constants, and the bulk, shear and Young's moduli", "method": {"name": "small strains, starting from the crystal as relaxed in revPBE", "program": "our DFT code", "run_in": "revPBE", "as_run": ["Our DFT code strained the relaxed crystal, in revPBE."], "in_general": "The cell is strained slightly along each independent direction, its atoms are relaxed, and the elastic constants are read from the stresses, in the ground state's own method and magnetic order. The moduli are Hill's means for a dense polycrystal at 0 K. They say how a perfect crystal gives at first, and nothing of when it yields or breaks. Our DFT code, VASP or ABINIT gives the forces and stresses, and our own scripts fit the constants to them. Outside our DFT code they also relax the atoms, and they correct VASP's stress for its cutoff."}, "notes": ["Our DFT code strained the relaxed crystal, in revPBE."], "values": {"bulk_modulus_in_GPa": 80, "shear_modulus_in_GPa": 56, "Young's_modulus_in_GPa": 136}, "structure": {"cell": {"a": 9.167}, "sites": [["Co", "8c", 0.25, 0.25, 0.25], ["Sb", "24g", 0, 0.1591, 0.3339]], "relaxed_in": "revPBE", "starting_structure": "a measured one from the Crystallography Open Database"}, "notes_on_the_results": {"notes": ["Elastic constants in GPa (atoms relaxed under strains of about 1%): C₁₁ = 173, C₁₂ = 33.6, C₄₄ = 48.3.", "A polycrystal, by Hill's mean: bulk modulus 80.1 GPa, shear modulus 55.9 GPa, Young's modulus 136 GPa, Poisson's ratio 0.22."]}, "run_times": {"this_calculation": ["Our DFT code, revPBE relaxation in a fixed cell for the elastic constants, 2 runs (16 atoms, 9×9×9 k-mesh, 4 steps): 2.5 to 3.7 min each on 16 vCPUs."]}}